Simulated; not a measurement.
{"formula": "Ba5Re3O15Cl", "space_group": "P6_3cm", "property": "point defect", "of": {"defect": "K on Ba's site", "site": ["Ba", "6c", 0.2632, 0, 0.2396]}, "method": {"name": "HSE06 supercell at one k-point, with the atoms held where r²SCAN left them after a search in PBEsol, and corrected for its size", "program": "VASP 6.6.1, with our DFT code for the band gap and the permittivities, and pydefect 0.10.1 for the correction"}, "notes": ["Only the nearest neighbours are listed, so longer bonds may be left out.", "The remaining notes are on the crystal's structure and ground state.", "The gap in r²SCAN is typically 20 to 30% too narrow, by our tests."], "caution": "Some of these results are doubtful; see the notes after them.", "structure": {"cell": {"a": 10.963, "c": 7.811}, "sites": [["Ba", "4b", "1/3", "2/3", 0], ["Ba", "6c", 0.2632, 0, 0.2396], ["Re", "6c", 0.3916, 0, 0.7946], ["O", "6c", 0.2965, 0, 0.6165], ["O", "12d", 0.1304, 0.5527, 0.2551], ["O", "12d", 0.1316, 0.3897, 0.9353], ["Cl", "2a", 0, 0, 0.4565]], "relaxed_in": "r²SCAN", "starting_structure": "a calculated one from the Materials Project"}, "values": {"host_band_gap_eV": 4.1, "stable_charges": null, "transition_levels": [{"charges": "+2/0", "above_valence_band_eV": null, "below_conduction_band_eV": null}, {"charges": "0/-1", "above_valence_band_eV": 1.07, "below_conduction_band_eV": 3.03}]}, "ground_state": {"method": "r²SCAN", "program": "our DFT code", "energy_above_hull_meV_per_atom": 0, "magnetic_order": "none"}, "notes_on_the_results": {"notes": ["Charges from +3 to −1 were calculated, in a supercell of 96 atoms whose images lie 11.0 Å apart. There, at one mean-value k-point, away from Γ, VASP relaxed 15 defect structures with PBEsol, and then, with r²SCAN, the best at each charge that the defect held. A relaxation stops, often at its first step in the second functional, once it is predicted to gain under 4 meV more in the first or 8 meV in the second, and that gain is counted. One that runs out of steps may have up to 50 meV left. The size correction (after Kumagai and Oba) uses a static permittivity of 10.9 to 12.0 by axis. Of two sites it is on the one that is lowest at a charge of −1, by 0.14 eV in PBEsol. Its other charges were started only there, and on another site its levels may differ.", "VASP then ran HSE06 on four of the defect's structures and on the perfect cell, with the atoms held. Those are the states that were stable in r²SCAN or might become so, and the hybrid hasn't tested any other charge. The valence-band top is the perfect cell's highest level, moved by r²SCAN's step from its k-point to the true top, and the gap of 4.1 eV is HSE06's by our DFT code. These values leave out spin–orbit coupling, which narrows the ground state's gap by 0.03 eV.", "The study in r²SCAN has these doubts. The closed shell at a charge of +1 came out unstable beside a stable open one, from whose structure it wasn't started. So a lower form or spin of it may have been missed, and its energy and levels aren't settled. The hybrid ran only on its structures, so a level beside a charge of +1 isn't settled here either.", "As the Fermi level rises through the gap, the defect's charge seems to go from +2 to 0, then −1. (+2/0) isn't settled, and came out 0.73 eV above the valence-band top and 3.37 eV below the conduction-band bottom. It takes more than one electron at once, but there the charge +1 lies 0.01 eV higher, so near that a negative U isn't shown. (0/−1) lies 1.07 eV above the valence-band top and 3.03 eV below the conduction-band bottom.", "Counting from the valence-band top, the study from r²SCAN's energies, in the same gap, has (+2/0) at 0.60 eV; (0/−1) at 1.09 eV. Not all of that study's levels are settled.", "At a charge of −1, it has 9 O at 2.86 to 3.25 Å and 2 Cl at 3.44 to 3.68 Å, where Ba had 9 O at 2.76 to 3.23 Å and 2 Cl at 3.35 to 3.64 Å. At a charge of 0, with one unpaired electron and 87% of the atoms' spin on two O, it has 9 O at 2.85 to 3.18 Å and 2 Cl at 3.38 to 3.49 Å, where Ba had 9 O at 2.76 to 3.23 Å and 2 Cl at 3.35 to 3.64 Å. At a charge of +2, with one unpaired electron and 89% of the atoms' spin on two O, it has 9 O at 2.92 to 3.18 Å and 2 Cl at 3.19 to 3.36 Å, where Ba had 9 O at 2.76 to 3.23 Å and 2 Cl at 3.35 to 3.64 Å, and lies 0.4 Å off the site, and two O have formed a bond of 1.51 Å.", "HSE06 often makes so wide a gap too narrow, by a few tenths of an eV or, in the widest, by over 2 eV, so levels may lie further from one edge or both than is given, and one just inside the true gap may be missed."], "on_the_method": {"known_error": "Only two deep acceptors' levels were checked, which were 0.06 and 0.13 eV deeper than measured."}}, "run_times": {"this_property": ["Our DFT code, r²SCAN single point (48 atoms, 3×3×3 k-mesh): 29 s on 4 vCPUs (AMD EPYC 9R45).", "Our DFT code, HSE06 single point with band energies (48 atoms, 12 k-points, bands at 1 k-point): 3.5 min on 32 vCPUs (Intel Xeon).", "Our DFT code, r²SCAN single point with band energies (48 atoms, 36 k-points, bands at 4 k-points): 27 s on 16 vCPUs (Intel Xeon).", "Our DFT code, r²SCAN DFPT Γ-point phonons, permittivity and Born charges with their ground state (48 atoms, 3×3×3 k-mesh, further k-points of its own for the field's response): 11 s on one H100 GPU.", "pydefect, finite-size charge corrections, 18 runs: 2 to 4 s each on 4 vCPUs, summing to 47 s.", "Its runs, timed or not, include those on the perfect crystal, and the semilocal search for the defect's structures."]}}